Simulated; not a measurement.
{"material": "Ba₀.₅Sr₀.₅Ti₀.₅Ge₀.₅O₃/AgTaO₃ on AgTaO₃(001)", "family": "junctions of perovskite oxides", "design": {"substrate": "AgTaO3", "face": "001", "first": "Ba0.5Sr0.5Ti0.5Ge0.5O3", "second": "AgTaO3"}, "junction": "Ba₀.₅Sr₀.₅Ti₀.₅Ge₀.₅O₃/AgTaO₃ on AgTaO₃(001)", "structure": "perovskite", "substrate": "AgTaO₃", "face": "(001)", "method": {"program": "dft", "version": "0.2.0 for most permittivities and relaxations of superlattices", "settings": "PAW at 520 eV. Each layer is relaxed in r²SCAN as a strained bulk crystal. Its band edges are those of a dielectric-dependent hybrid, which is PBE0 with its share of exact exchange set once to the inverse of the layer's electronic permittivity in r²SCAN. r²SCAN adds the shifts from a finer k-mesh and from spin–orbit coupling. The potentials at the atoms of an r²SCAN superlattice line up the two layers, whose middles are held while the interfaces relax, and the barriers are the mean of its two interfaces'."}, "check_against_measurements": {"summary": "The barrier for holes was compared with five measured junctions (Schafranek et al., 2011; Treske et al., 2015; Baniecki et al., 2017; Kim et al., 2019; Hoffmann et al., 2026), which are too few for a verdict. Two of the five are photoemission values that their authors think 0.3 and 0.4 eV too small, and two more junctions were left out since laboratories disagree. Its mean error was 0.58 eV in a value, more than the measured values' mean size of 0.34 eV, and 0.43 eV in a change between two junctions, which beats predicting no change (0.73 eV) only through one of the five. Two barriers calculated as 1.1 eV were measured as 0.16 and 0.30 eV, and one calculated as −0.54 eV as 0.15 eV. HSE06, which hadn't been chosen beforehand, did better on the same five, with 0.37 eV in a value and 0.16 eV in a change. The barrier for electrons did worse than predicting no change, with a mean error of 1.2 eV on six junctions, whose values were derived from valence offsets and gaps, or from tunnelling fits that their authors call underestimates (Kim et al., 2017 and 2019; Cho et al., 2021). Alloys and the gaps are unchecked.", "properties": {"barrier for holes": {"bar": "missed, with too few cases, an error in a change of 0.43 eV, against a bar of 0.35 and 0.73 for predicting no change, and an error in a value of 0.58 eV, against a bar of 0.17", "least_change_taken_as_resolved": "0.75 eV"}}, "failed": {"barrier for electrons": "an error in a change of 0.83 eV, against a bar of 0.13 and 0.27 for predicting no change"}}, "warnings": "An alloy is one small ordered cell, the interfaces are undoped, and the atoms don't vibrate. Whether a layer could be grown, or would relax its strain, separate or take another structure, is untested. Each bulk layer keeps a centre of inversion, so a ferroelectric is calculated unpolarised. The superlattice's free planes can polarise. In five junctions with a titanate, barring their moves in the plane changed the r²SCAN line-up by up to 0.05 eV. Relaxed in the DFT code's r²SCAN, eleven alloys' lattice constants lay from 0.1% below to 0.8% above the interpolated ones, so an alloy's strains can be out by that much. Two B cations in equal amounts are in rock-salt order, whose gap may be far from a random alloy's. The layers share an AO plane at one interface and a BO₂ plane at the other, and the barriers are the mean of the two. Those planes leave no charge even where the cations' valences differ, so any electron gas is left out.", "definitions": "The barrier for electrons is the second layer's conduction edge less the first's, and that for holes is the first's valence edge less the second's. Of the four methods, the last is the result, and the only one that the check against measurements speaks of. The substrate only sets the lattice in the plane. Strain is positive under tension, against a lattice that in an alloy is interpolated linearly between calculated ones.", "barriers_from_the_first_layer_into_the_second_eV": {"r²SCAN": {"electrons": -0.485, "holes": -0.21}, "HSE06": {"electrons": -0.614, "holes": -0.164}, "dielectric-dependent hybrid": {"electrons": -0.678, "holes": -0.373}, "that hybrid with spin–orbit coupling": {"electrons": -0.695, "holes": -0.456}}, "calculated_alignment": "straddling (type I)", "layers": [{"material": "Ba₀.₅Sr₀.₅Ti₀.₅Ge₀.₅O₃", "is_an_ordered_model_of_an_alloy": true, "strains_along_the_cell_vectors_in_the_plane_percent": [0.56, 0.56], "principal_strains_in_the_plane_percent": [0.56, 0.56], "strain_along_the_growth_percent": -0.68, "mean_bonds_A": {"Ti–O": 1.984, "Ge–O": 1.927}, "mean_B_O_B_angles_degrees": {"in the plane": 177.9, "across the plane": 180.0}, "electronic_permittivity_r2scan": 4.98, "share_of_exact_exchange": 0.201, "orbitals_of_the_edges_r2scan": {"valence": {"O 2p": 1.0}, "conduction": {"O 2s": 0.013, "O 2p": 0.145, "Ti 3d": 0.82, "Ge 4s": 0.022}}, "gap_eV": {"r²SCAN": 3.008, "HSE06": 4.197, "dielectric-dependent hybrid": 4.482, "that hybrid with spin–orbit coupling": 4.475}, "structure_before_relaxing_A": {"symbols": ["O", "O", "O", "O", "O", "O", "O", "O", "O", "O", "O", "O", "Ti", "Ge", "Ge", "Ti", "Ba", "Sr", "Ba", "Sr"], "cell": [[5.554, 0.0, 0.0], [0.0, 5.554, 0.0], [0.0, 0.0, 7.783816]], "positions": [[1.24965, 1.52735, -0.194613], [4.02665, 1.24965, 0.194613], [1.52735, 4.30435, -0.194613], [4.30435, 4.02665, 0.194613], [0.277675, 0.0, 1.945954], [2.499325, 2.777, 1.945954], [1.24965, 1.52735, 4.086521], [4.02665, 1.24965, 3.697295], [1.52735, 4.30435, 4.086521], [4.30435, 4.02665, 3.697295], [-0.277675, 0.0, 5.837862], [3.054675, 2.777, 5.837862], [0.0, 0.0, 0.0], [2.777, 2.777, 0.0], [0.0, 0.0, 3.891908], [2.777, 2.777, 3.891908], [2.777, 0.0, 1.945954], [0.0, 2.777, 1.945954], [2.777, 0.0, 5.837862], [0.0, 2.777, 5.837862]]}, "structure_after_relaxing_A": {"symbols": ["O", "O", "O", "O", "O", "O", "O", "O", "O", "O", "O", "O", "Ti", "Ge", "Ge", "Ti", "Ba", "Sr", "Ba", "Sr"], "cell": [[5.554, 0.0, 0.0], [0.0, 5.554, 0.0], [-1.1e-05, -3e-06, 7.757224]], "positions": [[1.38233, 1.43424, 7.757226], [4.171644, 1.4342, -1.5e-05], [1.382345, 4.119797, 7.757239], [4.171659, 4.119757, -2e-06], [-2e-05, -5e-06, 1.96933], [2.777026, 2.777002, 1.909272], [1.34277, 1.394634, 3.878608], [4.211205, 1.394643, 3.878629], [1.342784, 4.159354, 3.878595], [4.211219, 4.159363, 3.878616], [5.554009, 2e-06, 5.787894], [2.776963, 2.776995, 5.847953], [0.0, -0.0, 0.0], [2.777, 2.777, 0.0], [-5e-06, -2e-06, 3.878612], [2.776995, 2.776998, 3.878612], [2.77698, 1.5e-05, 1.939289], [1.9e-05, 2.776965, 1.939315], [2.777009, -1.8e-05, 5.817935], [-2.9e-05, 2.777032, 5.817909]]}}, {"material": "AgTaO₃", "is_an_ordered_model_of_an_alloy": false, "strains_along_the_cell_vectors_in_the_plane_percent": [0.0, 0.0], "principal_strains_in_the_plane_percent": [0.0, 0.0], "strain_along_the_growth_percent": 0.07, "mean_bonds_A": {"Ta–O": 1.99}, "mean_B_O_B_angles_degrees": {"in the plane": 161.3, "across the plane": 162.3}, "electronic_permittivity_r2scan": 5.93, "share_of_exact_exchange": 0.169, "orbitals_of_the_edges_r2scan": {"valence": {"O 2p": 0.436, "Ag 4d": 0.559}, "conduction": {"Ta 5d": 1.0}}, "gap_eV": {"r²SCAN": 2.314, "HSE06": 3.42, "dielectric-dependent hybrid": 3.431, "that hybrid with spin–orbit coupling": 3.324}, "structure_before_relaxing_A": {"symbols": ["O", "O", "O", "O", "O", "O", "O", "O", "O", "O", "O", "O", "Ta", "Ta", "Ta", "Ta", "Ag", "Ag", "Ag", "Ag"], "cell": [[5.554, 0.0, 0.0], [0.0, 5.554, 0.0], [0.0, 0.0, 7.854]], "positions": [[1.24965, 1.52735, -0.196364], [4.02665, 1.24965, 0.196364], [1.52735, 4.30435, -0.196364], [4.30435, 4.02665, 0.196364], [0.277681, 0.0, 1.9635], [2.499319, 2.777, 1.9635], [1.52735, 1.24965, 4.123364], [4.30435, 1.52735, 3.730636], [1.24965, 4.02665, 4.123364], [4.02665, 4.30435, 3.730636], [-0.277681, 0.0, 5.8905], [3.054681, 2.777, 5.8905], [0.0, 0.0, 0.0], [2.777, 2.777, 0.0], [0.0, 0.0, 3.927], [2.777, 2.777, 3.927], [2.777, 0.0, 1.9635], [0.0, 2.777, 1.9635], [2.777, 0.0, 5.8905], [0.0, 2.777, 5.8905]]}, "structure_after_relaxing_A": {"symbols": ["O", "O", "O", "O", "O", "O", "O", "O", "O", "O", "O", "O", "Ta", "Ta", "Ta", "Ta", "Ag", "Ag", "Ag", "Ag"], "cell": [[5.554, 0.0, 0.0], [0.0, 5.554, 0.0], [0.0, 0.131086, 7.859649]], "positions": [[1.218605, 1.688135, 7.64296], [3.995605, 1.219952, 0.21669], [1.558395, 4.465135, 7.64296], [4.335395, 3.996952, 0.21669], [0.306145, 0.032772, 1.964912], [2.470855, 2.809772, 1.964912], [1.558395, 1.285495, 4.146514], [4.335395, 1.622592, 3.713135], [1.218605, 4.062495, 4.146514], [3.995605, 4.399592, 3.713135], [5.247855, 0.098315, 5.894737], [3.083145, 2.875315, 5.894737], [0.0, -0.0, 0.0], [2.777, 2.777, -0.0], [0.0, 0.065543, 3.929825], [2.777, 2.842543, 3.929825], [2.769594, 0.032772, 1.964912], [0.007406, 2.809772, 1.964912], [2.784406, 0.098315, 5.894737], [-0.007406, 2.875315, 5.894737]]}}], "superlattice": {"thicknesses_A": {"AgTaO₃": 21.6, "Ba₀.₅Sr₀.₅Ti₀.₅Ge₀.₅O₃": 25.2}, "atoms_held": [1, 3, 6, 8, 11, 14, 17, 20, 23, 26, 29, 31, 34, 36, 39, 42, 45, 48, 51, 53, 56, 59, 63, 66, 70, 73, 76, 79, 82, 85, 89, 92, 95, 98, 102, 105, 108, 111, 115, 118], "structure_before_relaxing_A": {"symbols": ["O", "O", "O", "O", "O", "O", "O", "O", "O", "O", "O", "O", "O", "O", "O", "O", "O", "O", "O", "O", "O", "O", "O", "O", "O", "O", "O", "O", "O", "O", "O", "O", "O", "Ta", "Ta", "Ta", "Ta", "Ta", "Ta", "Ta", "Ta", "Ta", "Ta", "Ta", "Ag", "Ag", "Ag", "Ag", "Ag", "Ag", "Ag", "Ag", "Ag", "Ag", "Ag", "O", "O", "O", "O", "O", "O", "O", "O", "O", "O", "O", "O", "O", "O", "O", "O", "O", "O", "O", "O", "O", "O", "O", "O", "O", "O", "O", "O", "O", "O", "O", "O", "O", "O", "O", "O", "O", "O", "O", "Ti", "Ti", "Ti", "Ge", "Ge", "Ge", "Ge", "Ge", "Ge", "Ge", "Ti", "Ti", "Ti", "Ba", "Ba", "Ba", "Sr", "Sr", "Sr", "Ba", "Ba", "Ba", "Ba", "Sr", "Sr", "Sr"], "cell": [[5.554, 0.0, 0.0], [0.0, 5.554, 0.0], [-3.6e-05, 0.360477, 46.825013]], "positions": [[1.218569, 1.917525, 46.608324], [1.218605, 1.688135, 7.64296], [1.218605, 1.819221, 15.502609], [3.995605, 1.351038, 8.076339], [3.995605, 1.482124, 15.935988], [1.558359, 4.694525, 46.608324], [1.558395, 4.465135, 7.64296], [1.558395, 4.596221, 15.502609], [4.335395, 4.128038, 8.076339], [4.335395, 4.259124, 15.935988], [0.306145, 0.032772, 1.964912], [0.306145, 0.163858, 9.824561], [0.306145, 0.294944, 17.68421], [2.470855, 2.809772, 1.964912], [2.470855, 2.940858, 9.824561], [2.470855, 3.071944, 17.68421], [1.558395, 1.285495, 4.146514], [1.558395, 1.416581, 12.006163], [1.558395, 1.547667, 19.865812], [4.335395, 1.622592, 3.713135], [4.335395, 1.753678, 11.572784], [4.335395, 1.884764, 19.432433], [1.218605, 4.062495, 4.146514], [1.218605, 4.193581, 12.006163], [1.218605, 4.324667, 19.865812], [3.995605, 4.399592, 3.713135], [3.995605, 4.530678, 11.572784], [3.995605, 4.661764, 19.432433], [5.247855, 0.098315, 5.894737], [5.247855, 0.229401, 13.754386], [3.083145, 2.875315, 5.894737], [3.083145, 3.006401, 13.754386], [3.083145, 3.137487, 21.614035], [0.0, -0.0, -0.0], [0.0, 0.131086, 7.859649], [0.0, 0.262172, 15.719298], [2.777, 2.908086, 7.859649], [2.777, 3.039172, 15.719298], [0.0, 0.065543, 3.929825], [0.0, 0.196629, 11.789474], [0.0, 0.327715, 19.649123], [2.777, 2.842543, 3.929825], [2.777, 2.973629, 11.789474], [2.777, 3.104715, 19.649123], [2.769594, 0.032772, 1.964912], [2.769594, 0.163858, 9.824561], [2.769594, 0.294944, 17.68421], [0.007406, 2.809772, 1.964912], [0.007406, 2.940858, 9.824561], [0.007406, 3.071944, 17.68421], [2.784406, 0.098315, 5.894737], [2.784406, 0.229401, 13.754386], [5.546594, 2.875315, 5.894737], [5.546594, 3.006401, 13.754386], [5.546594, 3.137487, 21.614035], [1.382338, 1.794729, 23.553343], [1.382327, 1.794726, 31.310567], [1.382316, 1.794723, 39.067791], [4.171641, 1.794686, 23.553326], [4.17163, 1.794683, 31.31055], [4.171619, 1.79468, 39.067774], [4.171608, 1.794677, 46.824998], [1.382353, 4.480286, 23.553356], [1.382342, 4.480283, 31.31058], [1.382331, 4.48028, 39.067804], [4.171656, 4.480243, 23.553339], [4.171645, 4.48024, 31.310563], [4.171634, 4.480237, 39.067787], [4.171659, 4.119757, -2e-06], [5.553977, 0.360481, 25.522671], [5.553966, 0.360478, 33.279895], [5.553955, 0.360475, 41.037119], [2.777023, 3.137488, 25.462613], [2.777012, 3.137485, 33.219837], [2.777001, 3.137482, 40.977061], [1.342767, 1.75512, 27.431949], [1.342756, 1.755117, 35.189173], [1.342745, 1.755114, 42.946397], [4.211202, 1.755129, 27.43197], [4.211191, 1.755126, 35.189194], [4.21118, 1.755123, 42.946418], [1.342781, 4.51984, 27.431936], [1.34277, 4.519837, 35.18916], [1.342759, 4.519834, 42.946384], [4.211216, 4.519849, 27.431957], [4.211205, 4.519846, 35.189181], [4.211194, 4.519843, 42.946405], [1.7e-05, 0.360491, 21.584011], [6e-06, 0.360488, 29.341235], [-5e-06, 0.360485, 37.098459], [-1.6e-05, 0.360482, 44.855683], [2.77696, 3.137481, 29.401294], [2.776949, 3.137478, 37.158518], [2.776938, 3.137475, 44.915742], [-3e-06, 0.360486, 23.553341], [-1.4e-05, 0.360483, 31.310565], [-2.5e-05, 0.36048, 39.067789], [2.776997, 3.137486, 23.553341], [2.776986, 3.137483, 31.310565], [2.776975, 3.13748, 39.067789], [2.777, 2.777, -0.0], [-8e-06, 0.360484, 27.431953], [-1.9e-05, 0.360481, 35.189177], [-3e-05, 0.360478, 42.946401], [2.776992, 3.137484, 27.431953], [2.776981, 3.137481, 35.189177], [2.77697, 3.137478, 42.946401], [2.776977, 0.360501, 25.49263], [2.776966, 0.360498, 33.249854], [2.776955, 0.360495, 41.007078], [1.6e-05, 3.137451, 25.492656], [5e-06, 3.137448, 33.24988], [-6e-06, 3.137445, 41.007104], [2.777017, 0.360471, 21.614052], [2.777006, 0.360468, 29.371276], [2.776995, 0.360465, 37.1285], [2.776984, 0.360462, 44.885724], [5.553968, 3.137518, 29.37125], [5.553957, 3.137515, 37.128474], [5.553946, 3.137512, 44.885698]]}, "structure_after_relaxing_A": {"symbols": ["O", "O", "O", "O", "O", "O", "O", "O", "O", "O", "O", "O", "O", "O", "O", "O", "O", "O", "O", "O", "O", "O", "O", "O", "O", "O", "O", "O", "O", "O", "O", "O", "O", "Ta", "Ta", "Ta", "Ta", "Ta", "Ta", "Ta", "Ta", "Ta", "Ta", "Ta", "Ag", "Ag", "Ag", "Ag", "Ag", "Ag", "Ag", "Ag", "Ag", "Ag", "Ag", "O", "O", "O", "O", "O", "O", "O", "O", "O", "O", "O", "O", "O", "O", "O", "O", "O", "O", "O", "O", "O", "O", "O", "O", "O", "O", "O", "O", "O", "O", "O", "O", "O", "O", "O", "O", "O", "O", "O", "Ti", "Ti", "Ti", "Ge", "Ge", "Ge", "Ge", "Ge", "Ge", "Ge", "Ti", "Ti", "Ti", "Ba", "Ba", "Ba", "Sr", "Sr", "Sr", "Ba", "Ba", "Ba", "Ba", "Sr", "Sr", "Sr"], "cell": [[5.554, 0.0, 0.0], [0.0, 5.554, 0.0], [-3.6e-05, 0.360477, 46.825013]], "positions": [[1.370043, 1.802722, 46.73212], [1.218605, 1.688135, 7.64296], [1.192436, 1.846063, 15.535772], [3.995605, 1.351038, 8.076339], [3.968475, 1.454991, 15.922077], [1.37445, 4.491436, 46.735457], [1.558395, 4.465135, 7.64296], [1.58573, 4.620079, 15.504006], [4.335395, 4.128038, 8.076339], [4.367722, 4.225921, 15.899837], [0.194087, 0.009914, 1.994183], [0.306145, 0.163858, 9.824561], [0.236225, 0.284345, 17.665961], [2.591216, 2.776528, 1.915876], [2.470855, 2.940858, 9.824561], [2.540603, 3.14253, 17.676744], [1.581629, 1.257286, 4.096284], [1.558395, 1.416581, 12.006163], [1.545145, 1.568026, 19.684827], [4.379041, 1.651943, 3.753924], [4.335395, 1.753678, 11.572784], [4.298217, 1.874926, 19.537071], [1.18821, 4.026891, 4.090682], [1.218605, 4.193581, 12.006163], [1.220516, 4.346462, 19.817925], [3.953552, 4.446101, 3.745569], [3.995605, 4.530678, 11.572784], [3.976193, 4.685779, 19.527728], [5.250453, 0.086071, 5.907273], [5.247855, 0.229401, 13.754386], [3.049276, 2.868304, 5.881454], [3.083145, 3.006401, 13.754386], [2.88087, 3.106833, 21.638588], [0.003274, 0.00969, 0.095049], [0.0, 0.131086, 7.859649], [0.011033, 0.206067, 15.706042], [2.777, 2.908086, 7.859649], [2.78176, 2.987454, 15.713737], [0.04543, 0.071522, 3.981992], [0.0, 0.196629, 11.789474], [-0.005786, 0.321853, 19.636045], [2.833043, 2.866005, 3.865792], [2.777, 2.973629, 11.789474], [2.752675, 3.101974, 19.648198], [2.800578, 0.080312, 1.915596], [2.769594, 0.163858, 9.824561], [2.764185, 0.265792, 17.651427], [0.015413, 2.815935, 1.901359], [0.007406, 2.940858, 9.824561], [-0.000616, 3.043115, 17.696504], [2.776135, 0.106401, 5.888083], [2.784406, 0.229401, 13.754386], [5.543686, 2.867255, 5.883019], [5.546594, 3.006401, 13.754386], [5.553561, 3.12639, 21.837247], [1.405371, 1.774876, 23.590751], [1.382327, 1.794726, 31.310567], [1.379694, 1.79592, 39.066606], [4.154959, 1.761384, 23.637813], [4.17163, 1.794683, 31.31055], [4.169771, 1.796235, 39.072778], [4.126418, 1.782149, 46.884886], [1.411131, 4.48137, 23.57581], [1.382342, 4.480283, 31.31058], [1.379763, 4.482701, 39.067065], [4.166963, 4.483134, 23.625367], [4.171645, 4.48024, 31.310563], [4.169644, 4.482448, 39.073208], [4.134676, 4.50025, 46.885078], [5.56746, 0.350457, 25.550416], [5.553966, 0.360478, 33.279895], [5.560628, 0.364461, 41.040684], [2.765274, 3.133415, 25.495718], [2.777012, 3.137485, 33.219837], [2.763428, 3.140709, 40.982032], [1.341245, 1.750461, 27.457166], [1.342756, 1.755117, 35.189173], [1.337019, 1.761053, 42.968876], [4.214945, 1.750302, 27.448356], [4.211191, 1.755126, 35.189194], [4.207748, 1.760955, 42.935549], [1.340392, 4.514625, 27.459869], [1.34277, 4.519837, 35.18916], [1.33678, 4.524237, 42.968675], [4.214628, 4.515856, 27.451105], [4.211205, 4.519846, 35.189181], [4.207694, 4.524583, 42.935067], [-0.060553, 0.391949, 21.597859], [-0.00167, 0.359051, 29.355909], [-5e-06, 0.360485, 37.098459], [-0.044638, 0.366293, 44.855], [2.779871, 3.134728, 29.41235], [2.776949, 3.137478, 37.158518], [2.831871, 3.145452, 44.933882], [-0.016708, 0.36118, 23.607219], [-1.4e-05, 0.360483, 31.310565], [0.000432, 0.362391, 39.064251], [2.781242, 3.126648, 23.583423], [2.776986, 3.137483, 31.310565], [2.77566, 3.139304, 39.06991], [2.751135, 2.790801, 0.053592], [-6.1e-05, 0.356109, 27.456213], [-1.9e-05, 0.360481, 35.189177], [-0.002712, 0.365953, 42.94316], [2.775507, 3.132588, 27.447637], [2.776981, 3.137481, 35.189177], [2.785207, 3.143053, 42.960323], [2.772838, 0.351768, 25.537437], [2.776966, 0.360498, 33.249854], [2.774405, 0.364176, 41.008161], [0.00495, 3.13456, 25.497277], [5e-06, 3.137448, 33.24988], [0.001769, 3.140862, 41.004863], [2.766954, 0.332112, 21.72639], [2.777408, 0.35799, 29.382692], [2.776995, 0.360465, 37.1285], [2.773057, 0.368051, 44.883017], [5.553379, 3.135388, 29.37786], [5.553957, 3.137515, 37.128474], [5.544762, 3.145682, 44.8702]]}}, "run_times": ["r²SCAN relaxation of a strained layer in the DFT code, 4 runs (20 atoms): 20 to 99 s each on 16 vCPUs (AMD EPYC, Intel Xeon).", "r²SCAN bands and permittivity of a strained layer in the DFT code, 2 runs (20 atoms): 87 to 118 s each on 16 vCPUs (AMD EPYC, Intel Xeon).", "r²SCAN, HSE06, dielectric-dependent hybrid and spin–orbit levels of a strained layer in the DFT code, 2 runs (20 atoms): 83 to 158 s each on 16 vCPUs (AMD EPYC).", "r²SCAN relaxation of the superlattice (120 atoms): 431 s on 16 vCPUs (Intel Xeon)."]}